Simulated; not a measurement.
{"formula": "CsAgHfSe3", "space_group": "P2_1/m", "property": "refractive index and optical absorption", "method": {"name": "r²SCAN+rVV10 by independent particles, moved to HSE06's gap, without excitons, local fields, phonons or spin–orbit coupling", "program": "dft", "known_error": "In our tests on 54 crystals with direct gaps over 1.2 eV, it missed the refractive index measured below the gap by 3% on average, while Abbe numbers were about a quarter too high, and absorption near the edge was often only half the measured."}, "notes": ["The onsets share the error of HSE06's gap. In our tests on nine compounds of Cu with an early transition metal, HSE06 was usually too wide, by 0.3 eV on average, and in two such oxides of Ag it was within 0.25.", "The remaining notes are on the crystal's structure and ground state.", "r²SCAN+rVV10 puts Cu's and Ag's filled d levels too high, so such a compound's gap is typically 0.6 to 1.1 eV too narrow, and can close."], "caution": "Some of these results are doubtful; see the notes after them.", "values": {"refractive_index_at_long_wavelengths": 2.58, "electronic_permittivity": 6.66, "refractive_index_at_589_nm": 2.89, "refractive_index_at_589_nm_by_polarisation": {"at 19° from a": 2.63, "at 42° from c": 2.98, "along b": 3.06}, "birefringence_at_long_wavelengths": 0.237, "birefringence_at_589_nm": 0.437, "abbe_number": null, "onset_of_direct_absorption_at_1_per_μm_eV": 1.78, "onset_above_band_gap_eV": 0.4, "onset_of_direct_absorption_at_10_per_μm_eV": 2.83, "direct_absorption_at_589_nm_per_μm": 1.7, "efficiency_of_an_ideal_solar_cell_0.5_μm_thick_by_direct_absorption_percent": 19.8}, "structure": {"cell": {"a": 8.996, "b": 3.972, "c": 10.256, "beta": 113.09}, "sites": [["Cs", "2e", 0.2446, 0.25, 0.2743], ["Ag", "2e", 0.0696, 0.25, 0.6046], ["Hf", "2e", 0.6866, 0.25, 0.1564], ["Se", "2e", 0.1245, 0.25, 0.8739], ["Se", "2e", 0.5297, 0.25, 0.8683], ["Se", "2e", 0.7449, 0.25, 0.4271]], "relaxed_in": "r²SCAN+rVV10", "starting_structure": "a calculated one, made by putting other elements into a structure from the Materials Project or the Crystallography Open Database and relaxing it with the learned potential PET-OMat"}, "ground_state": {"method": "r²SCAN+rVV10", "program": "dft", "energy_above_hull_meV_per_atom": 0, "magnetic_order": "none"}, "notes_on_the_results": {"notes": ["Every transition is moved up by 0.47 eV, which makes the least direct gap 1.44 eV, as in HSE06. The band gap in HSE06 is 1.38 eV, and without phonons nothing is absorbed between the two.", "The transition across r²SCAN+rVV10's least direct gap, at Γ, is forbidden or nearly so: its Kane energy 2|p|²/m is under 0.01 eV. The first transition at that point whose mean Kane energy is 1 eV or more lies 1.14 eV higher.", "Direct absorption that is under 1 per μm, but can still matter in a thick piece, begins at the least direct gap of 1.44 eV.", "Some polarisation reaches 1 per μm at 1.68 eV, and at 2.51 eV all of them do, a spread of 0.83 eV. The first polarisation lies along b and the last at 22° from a, 90° apart.", "Up to 8 eV, the mean ε₂, smoothed by 0.1 eV, has peaks of 9.0 at 3.7 eV, 7.0 at 5.3 eV and 7.0 at 7.1 eV.", "Light of 589 nm lies above the direct gap, so the index there is the real part of a complex one, which we haven't tested and which can change fast with the wavelength. The mean index rises by 0.2175 from 656 to 486 nm, for an Abbe number of 8.7, which doesn't count, since the crystal absorbs at or near those wavelengths.", "Sunlight (AM1.5G) offers 33.5 mA/cm² above the band gap of 1.38 eV, of which a film 500 nm thick on a mirror, with no reflection at its front, absorbs 20.0 by direct transitions. With only the radiative loss of a perfect absorber with that gap, a film's efficiency would be 19.8%."]}, "run_times": {"this_property": ["HSE06 single point with band energies (12 atoms, 48 k-points, bands at 2 k-points): 57 s on 16 vCPUs (Intel Xeon).", "HSE06 single point (12 atoms, 48 k-points): 36 s on 16 vCPUs (Intel Xeon).", "r²SCAN+rVV10 single point with independent-particle optics (12 atoms, 120 k-points, 60-point k-mesh for the optics, 173 bands, k·p interpolation between the k-points): 46 s on 16 vCPUs (Intel Xeon).", "r²SCAN+rVV10 single point with independent-particle optics (12 atoms, 120 k-points, 1 k-point for the optics, 29 empty bands): 35 s on 16 vCPUs (Intel Xeon).", "Together these used 46 vCPU-minutes."]}}